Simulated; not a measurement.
{"formula": "Nb4ZnC2S", "space_group": "P-6m2", "property": "plasma frequency and Fermi velocity", "method": {"name": "r²SCAN", "program": "The DFT code and BoltzTraP2 26.3.1", "known_error": "In our tests on 28 metals, its plasma frequencies missed the measured ones by 13% in the median and were mostly too high, most of all in the magnets Fe and FeSn, at 1.7 and 2.6 times the measured."}, "notes": ["BoltzTraP2 interpolated the bands from 176 irreducible k-points. The sums over the Fermi surface are at 300 K, without spin–orbit coupling. The plasma frequency is Drude's, unscreened. All electrons are taken to have one mean free path λ, which isn't calculated. Correlations that make electrons heavier are left out."], "structure": {"cell": {"a": 3.23, "c": 12.505}, "sites": [["Nb", "2g", 0, 0, 0.3581], ["Nb", "2h", "1/3", "2/3", 0.1729], ["Zn", "1a", 0, 0, 0], ["C", "2i", "2/3", "1/3", 0.2611], ["S", "1d", "1/3", "2/3", 0.5]], "relaxed_in": "r²SCAN", "starting_structure": "a calculated one from the Open Quantum Materials Database"}, "values": {"plasma_frequency_eV": 4.01, "rms_fermi_velocity_1e5_m_per_s": 4.25, "resistivity_times_mean_free_path_1e-16_ohm_m2": 13.8, "lowest_plasma_frequency_eV": 3.69, "highest_plasma_frequency_eV": 4.16, "resistivity_times_mean_free_path_along_best_axis_1e-16_ohm_m2": 12.9, "resistivity_times_mean_free_path_along_worst_axis_1e-16_ohm_m2": 16.3}, "ground_state": {"method": "r²SCAN", "program": "dft", "energy_above_hull_meV_per_atom": 52, "magnetic_order": "none"}, "notes_on_the_results": {"notes": ["The plasma frequency is 4.16 eV in the ab plane and 3.69 along c, with a root mean square of 4.01. On their own k-mesh, these sums have 0.48 states per eV and atom at the Fermi level.", "The resistivity times λ is 12.9 × 10⁻¹⁶ Ω m² in the ab plane and 16.3 along c, with a harmonic mean of 13.8."]}, "run_times": {"this_property": ["r²SCAN single point with band energies, 2 runs (8 atoms, 576 k-points): 19 s (bands at 72 k-points) and 22 s (bands at 176 k-points) on 4 vCPUs (AMD EPYC).", "r²SCAN single point with band energies (8 atoms, 576 k-points, bands at 320 k-points): 11 s on 16 vCPUs (AMD EPYC).", "BoltzTraP2, band interpolation and Boltzmann transport, 2 runs (8 atoms, 5 bands): 6 s (176 irreducible k-points) and 7 s (72 irreducible k-points) on 4 vCPUs (Intel Xeon).", "Together these used 6.5 vCPU-minutes."]}}